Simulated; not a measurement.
{"formula": "BiS2", "space_group": "C2/m", "property": "surface energy and band edges", "of": {"face": "(3 1 -2)", "termination": "S, with S at 0.24 Å and S at 0.39 Å beneath it as cut"}, "method": {"name": "r²SCAN+rVV10 on a slab, with HSE06 for the band edges that are marked so", "program": "dft", "known_error": "In our tests on ten faces, ionisation energies were on average 0.4 eV off in HSE06 and 0.8 in r²SCAN, and up to 1.1 and 1.7 too low (MgO), and seven faces' affinities 0.3 and 0.4 eV off on average, and up to 0.9 and 1.2; the surface energy is untested."}, "notes": ["Layers, chains or molecules can stay where the learned potential left them, with forces under the limit, so the outer atoms' moves are unsure.", "The slab is bare and stoichiometric. A learned potential (PET-OMat) chose its cut and starting positions, from which r²SCAN+rVV10 relaxed it, with its middle held. A reconstruction may have been missed.", "The remaining notes are on the crystal's structure and ground state.", "Without spin–orbit coupling, the gap in r²SCAN+rVV10 of a compound of Pb, Bi or Po can be far wider than the real one, as it is in PbTe and Bi₂Te₃.", "With spin–orbit coupling a gap in r²SCAN+rVV10 is usually too narrow, so it needn't be nearer the real one than the gap without."], "values": {"surface_energy_J_per_m2": 0.47, "ionisation_energy_eV": 5.27, "electron_affinity_eV": 3.97, "ionisation_energy_hse06_eV": 5.5, "electron_affinity_hse06_eV": 3.81, "gap_at_face_eV": 1.3, "tensile_surface_stress_averaged_over_directions_N_per_m": -0.1, "outer_atoms_move_out_from_slab_middle_A": {"S": 0.07}}, "structure": {"cell": {"a": 15.835, "b": 4.021, "c": 11.404, "beta": 127.47}, "sites": [["Bi", "4i", 0.1053, 0, 0.3844], ["Bi", "4i", 0.203, 0, 0.1047], ["S", "4i", 0.1565, 0, 0.841], ["S", "4i", 0.2866, 0, 0.6509], ["S", "4i", 0.4229, 0, 0.4653], ["S", "4i", 0.4642, 0, 0.052]], "relaxed_in": "r²SCAN+rVV10", "starting_structure": "a calculated one from the Materials Project", "slab": {"atoms": 72, "thickness_A": 18.7, "surface_cell": {"a": 9.32, "b": 9.95, "gamma": 92.7}}}, "ground_state": {"method": "r²SCAN+rVV10", "program": "dft", "energy_above_hull_meV_per_atom": 11, "magnetic_order": "none"}, "notes_on_the_results": {"notes": ["The cut breaks 8.6 Bi–S (2.78 to 2.91 Å) bonds per nm², besides 2.2 Bi–S (3.36 Å) contacts, for the two new faces together.", "The values leave out spin–orbit coupling, which takes the crystal's gap from 1.30 to 0.90 eV, and can move both band edges."]}, "run_times": {"this_property": ["The learned potential PET-OMat, first guess at the structure, which DFT may not use (12 atoms): 8 s on 4 vCPUs (AMD EPYC).", "The learned potential PET-OMat, screening and relaxations of candidate slabs, 3 runs (at most 128 atoms): from 38 s (1 face) to 4.9 min (16 faces) on 16 vCPUs (Intel Xeon), summing to 6.5 min.", "r²SCAN+rVV10 single point, 9 runs (cell with vacuum): from 30 s (24 atoms, 15 k-points) to 4.5 min (108 atoms, 4 k-points) on 16 vCPUs, summing to 13 min.", "r²SCAN+rVV10 single point, 4 runs: from 25 s (12 atoms, 45 k-points) to 1.8 min (24 atoms, 6 k-points, cell with vacuum) on 4 vCPUs (Intel Xeon), summing to 3.2 min.", "r²SCAN+rVV10 relaxation in a fixed cell, 6 runs (cell with vacuum): from 2.1 min (24 atoms, 8 k-points, 6 steps) to 41 min (108 atoms, 4 k-points, 8 steps) on 16 vCPUs, summing to 77 min.", "r²SCAN+rVV10 single point with band energies, 3 runs (cell with vacuum): from 2.1 min (36 atoms, 15 k-points, bands at 35 k-points) to 7.2 min (108 atoms, 4 k-points, bands at 14 k-points) on 16 vCPUs (AMD EPYC), summing to 13 min.", "r²SCAN+rVV10 single point with band energies, 2 runs (12 atoms, bands at 1 k-point): 23 s (30 k-points) and 30 s (81 k-points) on 4 vCPUs (Intel Xeon).", "HSE06 single point with band energies (12 atoms, 81 k-points, bands at 7 k-points): 3.5 min on 16 vCPUs (Intel Xeon).", "HSE06 single point, 3 runs (cell with vacuum): from 2.2 min (24 atoms, 6 k-points) to 2.0 h (48 atoms, 4 k-points) on 16 vCPUs, summing to 2.3 h.", "Together these used 67 vCPU-hours.", "These runs were for 3 cuts of its faces together."]}}